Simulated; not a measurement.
{"formula": "SrCu2O4", "space_group": "I4_1/a", "property": "point defect", "of": {"defect": "Sr on Cu's site"}, "method": {"name": "r²SCAN supercell at one k-point, searched from several starting structures in PBEsol, corrected for its size, and set against HSE06's band edges", "program": "VASP 6.6.1, with our DFT code for the band edges and the permittivity, and pydefect 0.10.1 for the correction"}, "notes": ["Charges from +1 to −1 were calculated, in a supercell of 70 atoms whose images lie 9.5 Å apart. There, at one mean-value k-point, away from Γ, VASP relaxed eight defect structures with PBEsol, and then, with r²SCAN, the best at each charge that the defect held. A relaxation stops, often at its first step in the second functional, once it is predicted to gain under 4 meV more in the first or 8 meV in the second, and that gain is counted. One that runs out of steps may have up to 50 meV left. The size correction (after Kumagai and Oba) uses a static permittivity of 9.6 to 14.7 by axis.", "Each charge's spin was chosen at a k-point that splits degenerate levels, and in PBEsol unless another came close there, so a higher one may be the true one. Only the nearest neighbours are listed, so longer bonds may be left out.", "The remaining notes are on the crystal's structure and ground state.", "In our tests on oxides and fluorides of Cu or Ag that is beyond divalent, the gap in r²SCAN was typically 45 to 65% narrower than HSE06's, which may itself be too wide."], "caution": "Some of these results are doubtful; see the notes after them.", "structure": {"origin_choice": 2, "cell": {"a": 5.954, "c": 9.464}, "sites": [["Sr", "4a", 0, 0.25, 0.125], ["Cu", "8d", 0, 0, 0.5], ["O", "16f", 0.1426, 0.0103, 0.3283]], "relaxed_in": "r²SCAN", "starting_structure": "a calculated one, made by putting other elements into a structure from the Materials Project or the Crystallography Open Database and relaxing it with the learned potential PET-OMat"}, "values": {"stable_charges": null, "transition_levels": null, "formation_energy_with_fermi_level_at_valence_band_top_eV": null, "formation_energy_with_fermi_level_in_mid_gap_eV": null}, "ground_state": {"method": "r²SCAN", "program": "our DFT code", "energy_above_hull_meV_per_atom": 0, "magnetic_order": "none"}, "notes_on_the_results": {"notes": ["The band edges are HSE06's, by our DFT code, 2.3 eV apart. Aligned by the mean electrostatic potential, HSE06's valence-band top lies 1.01 eV below r²SCAN's, and its conduction-band bottom 0.33 eV above r²SCAN's, whose gap is 0.97 eV with the supercell's settings. Unless it is said below, a deep level stays put while those edges move, so its depth changes by that edge's shift.", "The defect's levels aren't settled, since at a charge of +1 a run didn't finish or didn't settle.", "The study goes on without counting those runs of the defect, so none of the numbers below is settled. As the Fermi level rises through the gap, the defect's charge goes from +1 to 0, then −1. (+1/0) lies 1.08 eV above the valence-band top and 1.23 eV below the conduction-band bottom. (0/−1) lies 1.67 eV above the valence-band top and 0.65 eV below the conduction-band bottom. A missing state could only deepen the acceptor level.", "At a charge of −1, it has 6 O at 2.28 to 2.71 Å, where Cu had 5 O at 1.83 to 2.90 Å. At a charge of 0, with one unpaired electron and 62% of the atoms' spin on two O, it has 6 O at 2.26 to 2.71 Å, where Cu had 6 O at 1.83 to 2.90 Å. At a charge of +1, with two unpaired electrons and 64% of the atoms' spin on four O, it has 6 O at 2.25 to 2.69 Å, where Cu had 4 O at 1.83 Å.", "Formation energy, not settled: 3.30 eV with the Fermi level in mid-gap (2.22 eV at the valence-band top and 2.66 eV at the conduction-band bottom), with chemical potentials, counted from the elements at 0 K, of −5.26 eV for Sr and −0.58 eV for Cu, in equilibrium with solid CuO from the Materials Project and solid SrCuO₂ from the Materials Project. By these energies the crystal can't form from O₂ at 1000 K and 1 bar (−1.10 eV for O), so the growth that needs the least of that gas is taken, whether or not it is the best.", "At a charge of −1 the defect can capture a hole from the valence-band top, which frees 1.67 eV. Its luminescence isn't settled, since its levels aren't, so these numbers are only for information. The atoms then move, by 1.4 amu^½ Å in mass-weighted distance, and give 0.17 eV to phonons, so the emission peaks at 1.50 eV. Of that relaxation, 0.06 eV is the correction for the cell's size, mostly for the ions' polarisation beyond it. The motion and its forces are only those within the cell. By the forces that set off that motion, the phonons' mean energy is 39 meV, and so the Huang–Rhys factor is 4.4. That makes the band 0.19 eV wide at half its height in the cold, and 0.24 eV at 300 K. The two states' parabolas cross 3.2 eV up, which is the classical barrier to capture without light. Any error in HSE06's gap passes into these energies.", "At a charge of +1 at least one starting structure didn't settle, or rearranged the whole cell, and is left out. Not every starting structure settled in the search for a distortion that traps a hole at a charge of −1, so a lower state at a charge of 0 may have been missed."], "on_the_method": {"known_error": "This sort of defect wasn't checked systematically, but donors' levels deeper than 0.1 eV were 0.4 eV from measured ones on average, and anion vacancies' 0.6 eV; formation energies were 0.5 eV off for Schottky and Frenkel pairs, nearly all in halides, and a like calculation of neutral oxygen vacancies was 0.8 eV off."}}, "run_times": {"this_property": ["Our DFT code, r²SCAN single point (14 atoms, 4×4×4 k-mesh): 5 s on 4 vCPUs (Intel Xeon 6975P-C).", "Our DFT code, HSE06 single point with band energies (14 atoms, 5×5×5 k-mesh, bands at 1 k-point): 53 s on 16 vCPUs (Intel Xeon).", "Our DFT code, r²SCAN single point with band energies (14 atoms, 5×5×5 k-mesh, bands at 4 k-points): 5 s on 4 vCPUs (AMD EPYC).", "Our DFT code, r²SCAN DFPT Γ-point phonons, permittivity and Born charges with their ground state (14 atoms, 128 k-points, further k-points of its own for the field's response): 48 s on 16 vCPUs (Intel Xeon).", "pydefect, finite-size charge corrections, 16 runs: 1 to 3 s each on 4 vCPUs (AMD EPYC), summing to 33 s.", "Its runs, timed or not, include those on the perfect crystal, and any on an element, but not those behind its hull of competing phases."]}}